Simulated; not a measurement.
{"formula": "Ca2Pd5InAl2", "space_group": "P4/mbm", "property": "optical response and colour of a metal", "method": {"name": "r²SCAN", "program": "dft", "known_error": "In our tests on 21 metals, its reflectance near 633 nm missed the measured one by 4 percentage points in the median, but by 19 to 28 in copper, TiN and AuAl₂, and in an earlier test by 38 in VN."}, "notes": ["The spectrum is that of independent particles, without local fields or spin–orbit coupling. The free electrons' damping isn't calculated, but taken as 0.1 eV. The transitions between bands are smeared by 0.1 eV, and their lifetimes, which would smooth peaks and dips, are left out.", "A reflectance is a flat surface's at normal incidence, and the colour is that of its mirror reflection in daylight. They and ε are means over polarisations. The film is free-standing and has that mean ε, and the sunlight is AM1.5G. The sphere is far smaller than the wavelength, and a value for a range is a mean over photon energy.", "The lowest plasmon is taken as the first energy at which ε₁ rises through zero with an ε₂ under 2, or under 5 if that zero is sharp. The strongest peak of energy loss can lie far higher. Over 8 eV ε₁ often grazes zero, so the plasmon can be many eV wide, and another zero could have counted. Its energy hasn't been tested against measurement."], "structure": {"cell": {"a": 10.269, "c": 3.456}, "sites": [["Ca", "4g", 0.1762, 0.6762, 0], ["Pd", "2c", 0, 0.5, 0.5], ["Pd", "8j", 0.0636, 0.2096, 0.5], ["In", "2a", 0, 0, 0], ["Al", "4g", 0.3777, 0.8777, 0]], "relaxed_in": "r²SCAN", "starting_structure": "a calculated one from the Alexandria database"}, "values": {"unscreened_plasma_energy_of_free_electrons_eV": 4.15, "least_unscreened_plasma_energy_over_polarisations_eV": 3.88, "polarisation_of_plasmon_and_onset": "along c", "lowest_plasmon_eV": 10.51, "interband_onset_eV": null, "reflectance_percent": {"450 nm": 53, "550 nm": 62, "633 nm": 67, "650 nm": 68}, "permittivity_at_633_nm": {"ε1": -11, "ε2": 12}, "interband_ε2": {"0.5 eV": 95, "0.75 eV": 57, "1 eV": 43, "1.25 eV": 35, "1.5 eV": 20, "2 eV": 12, "3 eV": 5.6, "5 eV": 5.6}, "plasmonic_quality_−ε1/ε2_at_633_nm": 0.87, "colour_CIELAB": {"L*": 83, "a*": 2, "b*": 9, "C*": 9}, "sunlight_absorbed_by_an_opaque_piece_percent": 32, "daylight_through_a_10_nm_film_percent": 38, "width_of_hyperbolic_range_eV": 0.0, "absorption_of_a_small_sphere_in_water_um2_per_um3": {"400 to 700 nm": 30, "700 to 1350 nm": 4.1}, "mean_interband_ε2_from_800_to_2500_nm": 46}, "ground_state": {"method": "r²SCAN", "program": "dft", "energy_above_hull_meV_per_atom": 64, "magnetic_order": "none"}, "notes_on_the_results": {"notes": ["The free electrons' plasma energy is 4.15 eV (3.9 across c and 4.7 along c). The plasmon is given for light polarised along c, where the crystal conducts best. That polarisation's ε₁ first rises through zero at 3.88 eV, but with an ε₂ of 3.9 that is too damped to count as a plasmon. With such a loss a zero counts only if its width is under a fifth of its energy, and this one's width is 1.65 eV. The lowest zero that is sharp, or has little loss, is the plasmon at 10.51 eV.", "Up to 8 eV, the mean ε₂ of the transitions between bands has a local peak of 6.4 at 4.6 eV. For light polarised along c, the ε₂ of the transitions between bands is already over 1 at 0.3 eV, the lowest energy that is looked at, so no onset is given. A clear window, in which it stays under 1 just above the plasmon, is looked for only where the plasmon lies under 5 eV.", "At 633 nm, depending on the polarisation, it reflects 65% across c and 71% along c, a contrast of 7 points by the unrounded values.", "Between 0.5 and 5 eV, a small sphere of it in water absorbs with its most prominent peak at 3.24 eV, where its cross-section for each volume is 62 μm² per μm³ and ε is −3.4 + 3.6i for the polarisation that absorbs most. By 5 eV that cross-section has risen further, to 76. The sphere's plasmon needs ε₁ near −3.5 and a small ε₂.", "From 5.64 eV to 6.41 eV, ε₁ is negative for one polarisation and positive for another, and that is the widest of several such stretches. But to count as hyperbolic it has to be larger in size than ε₂ in both, and no such range is 0.05 eV wide. Within that stretch it comes nearest at 5.95 eV, where ε is 0.68 + 4.2i across c and −0.73 + 4.5i along c."]}, "run_times": {"this_property": ["r²SCAN single point with independent-particle optics (20 atoms, 162 k-points, 307 bands, k·p interpolation between the k-points): 8.4 min on 4 vCPUs (Intel Xeon)."]}}